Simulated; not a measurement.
{"formula": "Fe2CoAlC", "space_group": "P4/mmm", "property": "relaxed structure and formation energy", "method": {"name": "r²SCAN", "program": "dft", "known_error": "On magnetic metals in our tests, it missed measured formation enthalpies by 0.08 eV per atom and volumes by 2% on average. Its competing phases and elements may have used any of our builds. Put on one zero, their energies agreed within 0.13 meV per atom in nine of ten, but about one magnetic run in fifty ended in another state."}, "notes": ["A learned potential took the relaxation's first steps, and DFT finished it. No distortion of lower symmetry was looked for, except any that an order of spins or orbitals brings, so the crystal may be unstable against one.", "The hull is built from a list of measured and predicted phases of these elements, in the same method. Most of those were relaxed by a learned potential and then loosely by DFT, which in a few left the potential's cell as it was.", "In our tests the cohesive energies of 22 transition metals missed by 0.4 eV per atom on average, and a compound carries its elements' errors in proportion.", "The states at the Fermi level are averaged over about 0.1 eV.", "Our list of phases has no other structure of this formula, so none was compared.", "r²SCAN puts the magnetic metals Cr, Fe and Co too low in energy beside many of their compounds, so one that has been made can seem unstable, most of all where that element is among its competing phases. In our tests, the formation energies of CoSb, Co₂P, Zr₂Co, HfCo₂, FeGe, FeSi and Cr₃Si lay about 0.1 to 0.2 eV per atom above measured ones, but those of Pt's alloys with Cr or Fe (CrPt₃, FePt, FePt₃ and Fe₃Pt) lay about as far below.", "r²SCAN can give a metal moments that are too large, or that the real one lacks, and can choose the wrong order."], "caution": "Some of these results are doubtful; see the notes after them.", "structure": {"cell": {"a": 3.789, "c": 3.77}, "sites": [["Fe", "2e", 0, 0.5, 0.5], ["Co", "1a", 0, 0, 0], ["Al", "1c", 0.5, 0.5, 0], ["C", "1b", 0, 0, 0.5]], "relaxed_in": "r²SCAN", "before_relaxation": {"source": "a calculated one from the Alexandria database", "space_group": "P4/mmm", "cell": {"a": 3.737, "c": 3.749}, "sites": [["Fe", "2e", 0, 0.5, 0.5], ["Co", "1a", 0, 0, 0], ["Al", "1c", 0.5, 0.5, 0], ["C", "1b", 0, 0, 0.5]]}}, "values": {"formation_energy_eV_per_atom": -0.032, "energy_above_hull_meV_per_atom": 200, "cohesive_energy_eV_per_atom": 5.09, "band_gap_eV": 0.0, "states_at_fermi_level_per_eV_per_atom": 0.59, "unenhanced_sommerfeld_coefficient_mJ_per_K2_per_mol_of_atoms": 1.38, "density_g_per_cm3": 6.43, "volume_Å3_per_atom": 10.82, "magnetic_order": "antiferromagnetic", "kind_of_order_is_decided_in_this_method": true, "net_moment_μB_per_formula_unit": 0.0, "dimensions_of_bonding": 3, "is_polar": false, "nearest_neighbours_Å": {"Co–C": 1.89, "Fe–C": 1.89, "Fe–Al": 2.67}, "neighbours": {"Fe": "2 C at 1.89 Å (180° apart), 4 Co at 2.67 Å, 4 Al at 2.67 Å and 4 Fe at 2.68 Å", "Co": "2 C at 1.89 Å (180° apart), 8 Fe at 2.67 Å and 4 Al at 2.68 Å", "Al": "8 Fe at 2.67 Å and 4 Co at 2.68 Å [cuboctahedron]", "C": "2 Co at 1.89 Å and 4 Fe at 1.89 Å [CCo₂Fe₄ octahedron]"}, "shortest_distances_of_other_pairs_Å": {"Co–Co": 3.77, "Al–Al": 3.77}, "lowest_mixture_of_other_formulas": [{"formula": "Fe3Al", "space_group": "R-3m", "share_of_atoms": 0.4, "formation_energy_eV_per_atom": -0.188, "structure_is_from": "our own calculations"}, {"formula": "Co2FeAl", "space_group": "Fm-3m", "share_of_atoms": 0.4, "formation_energy_eV_per_atom": -0.393, "structure_is_from": "the Materials Project"}, {"formula": "C", "share_of_atoms": 0.2}], "energy_above_that_mixture_meV_per_atom": 200}, "notes_on_the_results": {"notes": ["The formation energy is relative to ferromagnetic bcc Fe, ferromagnetic fcc Co (lower in r²SCAN than its usual form), fcc Al and graphite.", "In its magnetic order, a distortion strains the crystal by up to 2.5%, which is averaged out in the structure that is given."]}, "run_times": {"relaxation_and_ground_state": ["The learned potential PET-OMat, first guess at the structure, which DFT may not use (5 atoms): 9 s on 4 vCPUs (Intel Xeon).", "r²SCAN single point, 17 runs: from 5 s (5 atoms, 864 k-points, light settings) to 28 s (10 atoms, 432 k-points, spin-polarised, light settings) on 4 vCPUs (AMD EPYC), summing to 3.6 min.", "r²SCAN single point, 4 runs (10 atoms, spin-polarised): from 8 s (432 k-points, light settings) to 24 s (800 k-points) on 16 vCPUs (AMD EPYC), summing to 58 s.", "r²SCAN relaxation (5 atoms, 686 k-points, spin-polarised, 6 steps): 17 s on 4 vCPUs (AMD EPYC).", "r²SCAN relaxation, 2 runs (10 atoms, spin-polarised): 16 s (350 k-points, 6 steps) and 17 s (7×7×7 k-mesh, 7 steps) on 16 vCPUs (AMD EPYC).", "r²SCAN single point (5 atoms, 686 k-points, spin-polarised, light settings): 19 s on 4 vCPUs (AMD EPYC).", "r²SCAN single point with band energies (10 atoms, 800 k-points, bands at 552 k-points, spin-polarised): 28 s on 16 vCPUs (AMD EPYC).", "Together these used 49 vCPU-minutes."]}}